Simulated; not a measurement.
{"material": "HfO2 with Sr on 3.12% of the cation sites and compensating vacancies on 1.56% of the O sites, as a (001) film at +2% biaxial strain", "wanted": "its permittivity, stiffness and piezoelectric constants", "series": ["Fluorite oxides with 1 Sr on cation sites and 1 anion vacancy, in a cell of 32 formula units, as a (001) film at +2% strain: the host changes", "HfO2 with 1 Sr on cation sites and 1 anion vacancy, in a cell of 32 formula units, as a (001) film: the strain changes", "HfO2 with 1 X on cation sites and 1 anion vacancy, in a cell of 32 formula units, as a (001) film at +2% strain: the element X changes", "HfO2 with n Sr on cation sites and n anion vacancies, in a cell of 32 formula units, as a (001) film at +2% strain: the number n changes"], "method": "Plane-wave PAW DFT in our DFT code, at 0 K, in a neutral periodic cell of 32 formula units, Hf31SrO63, with a smooth cutoff centred at 570 eV (510 in HSE06). Structures were searched with the learned potential PET-MAD, and relaxed on the forces of r²SCAN+rVV10. The cations are in one fixed quasi-random arrangement. Vacancies and guest anions are on the lowest sites that a search of each stress-free phase found. The search for the tetragonal phase leans against forms in which Hf and Zr lose their eighth bond, so such a form can lie lower. The film is a bulk cell with no surfaces, whose plane is held at this strain from the same composition's stress-free polar phase (positive is tensile). It can stretch and shear out of that plane. The other phases are clamped to that plane, each in the lowest of the orientations that fit it best. One that wasn't found may last in an orientation that fits less well. Values in r²SCAN, PBEsol and LDA are each relaxed again in that functional, on its own lattice. Gaps are between the last filled and the first empty level on four k-points that include Γ, after a search for lower electronic states, and HSE06's are on the r²SCAN+rVV10 structures. Optical permittivities and Born charges are by perturbation theory, on k-points that our DFT code refines. The ions' harmonic response, the stiffness and the Berry phases are by finite differences on the k-point (¼, ¼, ¼).", "definitions": "Permittivities are relative and at fixed strain, stiffnesses are at fixed field, and piezoelectric constants are the proper ones. All are those of one domain, with no part from moving walls, hopping defects or a change of phase. Axes 1, 2 and 3 are x, y and z, which lie along or near each cell's a, b and c. In the polar phase a is the long axis, and c points along the polarisation as counted from the fluorite structure. The tetragonal phase has a cell like the fluorite's, and its fourfold axis is that of its largest shift, which is usually a. d33f is along the normal of the film, with the plane across it clamped. A mean is a third of the trace. Stiffnesses are the slopes of the stress in the strained state, and C13 is that of σ3. The effective polar frequency is that at which one vibration with all the Born charges' strength would give the ions' part of the permittivity. The shifts are means along axis 3, for a field or a strain along it, and linearity is tested only there. Coordinations are Hoppe's effective ones.", "known_errors": ["Mean errors of r²SCAN+rVV10 against measurements at room temperature, with marks that were set beforehand: monoclinic and polar fluorites' static permittivity, 17% on 4 values (mark 25%); bulk yttria-stabilised zirconia's static permittivity, 21% on 4 values (mark 20%) and 44% on 1 change with doping, which misses; doped tetragonal and cubic films' static permittivity, 41% on 6 values (mark 25%), which misses; yttria-stabilised zirconia's optical permittivity, 9% on 1 value (mark 10%).", "For HfO2 and its alloys alone, the sizes were off by these amounts: static permittivity −31 to +145% (8 values).", "For ZrO2 and its alloys alone, the sizes were off by these amounts: static permittivity −11 to +27% (6 values); optical permittivity +9% (1 value).", "Laboratories differ by up to about half on these permittivities. Stiffnesses, piezoelectric constants, strained films and uncompensated vacancies weren't checked against measurements.", "Against denser k-meshes, in one or two doped cells, the semilocal permittivities, stiffnesses and e33 moved by 0.2% at most, and the shears' e by under 2%, but the one k-point splits tetragonal HfO2's two equal principal values by up to 6%.", "In 16 polar cells VASP, along our DFT code's patterns of shifts, differed on average by 2.9% in the ions' part of ε33, 3.7% in e33 and 0.6% in C33.", "In 3 doped hafnias, the standard deviation between two or three quasi-random arrangements was 0 to 2% in the monoclinic phase's mean static permittivity, 1 to 5% in the polar one's, 18 to 39% in the tetragonal one's and 7 to 43% in e33.", "In 5 doped zirconias, the standard deviation between two or three quasi-random arrangements was 0 to 1% in the monoclinic phase's mean static permittivity, 1 to 10% in the polar one's, 2 to 7% in the tetragonal one's and 3 to 32% in e33."], "phases": {"polar orthorhombic (Pca2₁)": {"mean_static_permittivity": {"r²SCAN+rVV10": 23.6, "r²SCAN": 24.9, "PBEsol": 25.2, "LDA": 23.4}, "static_permittivity_normal_to_the_film": {"r²SCAN+rVV10": 24.3, "r²SCAN": 26.0, "PBEsol": 25.6, "LDA": 23.3}, "static_permittivity_11_22_33": {"r²SCAN+rVV10": [20.4, 26.0, 24.3], "r²SCAN": [20.8, 27.8, 26.0], "PBEsol": [21.8, 28.2, 25.6], "LDA": [20.8, 26.0, 23.3]}, "mean_optical_permittivity": {"r²SCAN+rVV10": 4.66, "r²SCAN": 4.63, "PBEsol": 5.06, "LDA": 5.09}, "e33_C_per_m2": {"r²SCAN+rVV10": -2.06, "r²SCAN": -2.19, "PBEsol": -2.01, "LDA": -2.0}, "e31_C_per_m2": {"r²SCAN+rVV10": -2.94, "r²SCAN": -3.77, "PBEsol": -2.92, "LDA": -2.19}, "e32_C_per_m2": {"r²SCAN+rVV10": -1.94, "r²SCAN": -2.19, "PBEsol": -1.92, "LDA": -1.7}, "e15_C_per_m2": {"r²SCAN+rVV10": -0.6, "r²SCAN": -0.75, "PBEsol": -0.61, "LDA": -0.44}, "e24_C_per_m2": {"r²SCAN+rVV10": 0.35, "r²SCAN": 0.27, "PBEsol": 0.38, "LDA": 0.47}, "d33f_pm_per_V": {"r²SCAN+rVV10": -5.92, "r²SCAN": -6.55, "PBEsol": -6.06, "LDA": -5.75}, "C11_C22_C33_GPa": {"r²SCAN+rVV10": [259, 363, 351], "r²SCAN": [190, 353, 346], "PBEsol": [247, 346, 336], "LDA": [315, 370, 349]}, "C23_C13_C12_GPa": {"r²SCAN+rVV10": [105, 71, 77], "r²SCAN": [99, 45, 50], "PBEsol": [103, 71, 75], "LDA": [113, 97, 105]}, "C44_C55_C66_GPa": {"r²SCAN+rVV10": [87, 69, 105], "r²SCAN": [84, 55, 98], "PBEsol": [81, 63, 99], "LDA": [87, 78, 111]}, "gap_eV": {"r²SCAN+rVV10": 4.01, "r²SCAN": 4.11, "PBEsol": 3.58, "LDA": 3.49, "HSE06": 5.14}, "lattice_constants_A": {"r²SCAN+rVV10": [5.348, 5.123, 5.01], "r²SCAN": [5.364, 5.136, 5.03], "PBEsol": [5.345, 5.123, 5.007], "LDA": [5.297, 5.082, 4.956]}, "what_explains_them_in_r²SCAN+rVV10": {"volume_per_cation_site_A3": 34.32, "density_g_per_cm3": 10.024, "by_element": {"Sr": {"coordination": 6.3, "bond_A": 2.457, "bader_charge_e": 1.6, "mean_born_charge_e": 2.63, "shift_against_O_pm_per_MV_per_cm": 0.77, "shift_against_O_pm_per_percent_of_strain": -2.62}, "Hf": {"coordination": 6.5, "bond_A": 2.139, "bader_charge_e": 2.73, "mean_born_charge_e": 5.17, "shift_against_O_pm_per_MV_per_cm": 0.85, "shift_against_O_pm_per_percent_of_strain": -1.36}, "O": {"coordination": 3.3, "bond_A": 2.141, "bader_charge_e": -1.37, "mean_born_charge_e": -2.58}}, "mean_stress_in_the_plane_GPa": 8.2, "anions'_mean_polar_shift_A": 0.259, "vacancies'_and_guest_anions'_sites": [{"what": "anion vacancy", "bonded_sites": ["Hf", "Hf", "Sr"], "nearest_dopant_A": 2.1}], "effective_polar_frequency_per_cm": 280, "ions'_part_of_the_permittivity_33": {"linear": 19.7, "between fields of ±1 MV/cm": 19.7}, "with_the_ions_clamped": {"e33_C_per_m2": 0.53, "C33_GPa": 422}, "ions'_part_of_e33_C_per_m2": {"linear": -2.59, "between strains of ±0.5%": -2.6}}}, "tetragonal (P4₂/nmc)": {"not_found": "It relaxed to a structure nearer to the polar phase. It ended 0.15 Å rms from the pure polar phase, with 1 atom over 0.7 Å from its sites, and 10% of the way to the monoclinic phase."}, "monoclinic (P2₁/c)": {"orientation": "It has its long axis (when stress-free) in the film's plane and its twofold axis in the film's plane.", "mean_static_permittivity": {"r²SCAN+rVV10": 17.4, "r²SCAN": 17.8, "PBEsol": 18.3, "LDA": 17.4}, "static_permittivity_normal_to_the_film": {"r²SCAN+rVV10": 19.6, "r²SCAN": 20.0, "PBEsol": 20.7, "LDA": 19.8}, "static_permittivity's_principal_values": {"r²SCAN+rVV10": [14.7, 17.8, 19.6], "r²SCAN": [15.1, 18.2, 20.1], "PBEsol": [15.5, 18.6, 20.7], "LDA": [14.7, 17.7, 19.8]}, "mean_optical_permittivity": {"r²SCAN+rVV10": 4.51, "r²SCAN": 4.48, "PBEsol": 4.88, "LDA": 4.9}, "gap_eV": {"r²SCAN+rVV10": 4.31, "r²SCAN": 4.39, "PBEsol": 3.82, "LDA": 3.74, "HSE06": 5.42}, "lattice_constants_A": {"r²SCAN+rVV10": [5.348, 5.123, 5.128], "r²SCAN": [5.364, 5.136, 5.143], "PBEsol": [5.345, 5.123, 5.131], "LDA": [5.297, 5.082, 5.088]}, "what_explains_them_in_r²SCAN+rVV10": {"angles_deg": [90.2, 99.5, 90.0], "volume_per_cation_site_A3": 34.64, "density_g_per_cm3": 9.93, "by_element": {"Sr": {"coordination": 5.7, "bond_A": 2.383, "bader_charge_e": 1.59, "mean_born_charge_e": 2.68, "shift_against_O_pm_per_MV_per_cm": 0.93}, "Hf": {"coordination": 6.6, "bond_A": 2.121, "bader_charge_e": 2.72, "mean_born_charge_e": 5.11, "shift_against_O_pm_per_MV_per_cm": 0.57}, "O": {"coordination": 3.4, "bond_A": 2.125, "bader_charge_e": -1.36, "mean_born_charge_e": -2.56}}, "mean_stress_in_the_plane_GPa": -0.5, "vacancies'_and_guest_anions'_sites": [{"what": "anion vacancy", "bonded_sites": ["Hf", "Hf", "Sr"], "nearest_dopant_A": 2.1}], "effective_polar_frequency_per_cm": 339, "ions'_part_of_the_permittivity_33": {"linear": 14.9, "between fields of ±1 MV/cm": 14.9}}}}, "changes": {"from": "HfO2 with Sr on 3.12% of the cation sites and compensating vacancies on 1.56% of the O sites, as a (001) film at 0% biaxial strain", "the polar phase's static permittivity normal to the film": {"r²SCAN+rVV10": 2.3, "r²SCAN": 3.3, "PBEsol": 2.7, "LDA": 1.7, "methods_agree_on_the_sign": "yes"}, "the polar phase's e33, in C/m²": {"r²SCAN+rVV10": -0.67, "r²SCAN": -0.92, "PBEsol": -0.69, "LDA": -0.54, "methods_agree_on_the_sign": "yes"}, "the polar phase's d33 with its plane clamped, in pm/V": {"r²SCAN+rVV10": -2.33, "r²SCAN": -3.3, "PBEsol": -2.51, "LDA": -1.93, "methods_agree_on_the_sign": "yes"}}, "r²SCAN+rVV10_structure_of_the_polar_phase": {"cell_A": [[10.696, 0.0, 0.0], [0.0, 10.246, 0.0], [0.016, -0.008, 10.02]], "fractional_positions": {"Sr": "0.9989 0.0084 0.0043", "Hf": "0.9825 0.9911 0.4992; 0.0139 0.7597 0.7535; 0.0142 0.7554 0.2474; 0.9811 0.4889 0.9950; 0.9807 0.4983 0.5042; 0.0145 0.2594 0.7448; 0.0097 0.2688 0.2710; 0.7683 0.9909 0.7492; 0.7649 0.9906 0.2485; 0.7380 0.7603 0.0020; 0.7335 0.7594 0.4999; 0.7633 0.4912 0.7504; 0.7647 0.4932 0.2481; 0.7290 0.2545 0.9978; 0.7288 0.2541 0.4988; 0.4843 0.9883 0.0004; 0.4816 0.9894 0.5014; 0.5179 0.7570 0.7509; 0.5156 0.7571 0.2509; 0.4884 0.4954 0.9987; 0.4835 0.4926 0.4978; 0.5154 0.2562 0.7481; 0.5143 0.2556 0.2502; 0.2638 0.9859 0.7547; 0.2641 0.9878 0.2544; 0.2359 0.7528 0.9983; 0.2305 0.7566 0.5001; 0.2664 0.4942 0.7459; 0.2651 0.4902 0.2479; 0.2522 0.2619 0.9897; 0.2352 0.2548 0.4990", "O": "0.8610 0.8520 0.8701; 0.8867 0.8572 0.6244; 0.8619 0.8603 0.3787; 0.8757 0.8413 0.1323; 0.9317 0.5883 0.8208; 0.8150 0.5931 0.5729; 0.9301 0.5902 0.3243; 0.8147 0.5848 0.0688; 0.8600 0.3556 0.8763; 0.8862 0.3606 0.6257; 0.8609 0.3572 0.3780; 0.8949 0.3533 0.1273; 0.9227 0.0994 0.7966; 0.8123 0.0875 0.5595; 0.9362 0.0898 0.3102; 0.8038 0.0981 0.0787; 0.6132 0.8924 0.8772; 0.6353 0.8907 0.6258; 0.6103 0.8901 0.3766; 0.6340 0.8929 0.1262; 0.6805 0.6558 0.8224; 0.5657 0.6573 0.5709; 0.6816 0.6566 0.3219; 0.5678 0.6581 0.0738; 0.6109 0.3918 0.8736; 0.6363 0.3901 0.6250; 0.6107 0.3912 0.3748; 0.6391 0.3891 0.1255; 0.6757 0.1554 0.8211; 0.5641 0.1558 0.5720; 0.6780 0.1568 0.3222; 0.5564 0.1586 0.0707; 0.3679 0.8549 0.8782; 0.3846 0.8578 0.6289; 0.3618 0.8547 0.3785; 0.3900 0.8591 0.1278; 0.4319 0.5932 0.8225; 0.3171 0.5921 0.5710; 0.4300 0.5887 0.3188; 0.3161 0.5846 0.0703; 0.3675 0.3603 0.8684; 0.3884 0.3569 0.6206; 0.3598 0.3557 0.3709; 0.3920 0.3584 0.1208; 0.4229 0.0964 0.8287; 0.3142 0.0915 0.5763; 0.4286 0.0906 0.3243; 0.2979 0.0892 0.0749; 0.1272 0.8779 0.8701; 0.1334 0.8949 0.6238; 0.1103 0.8889 0.3764; 0.1474 0.8725 0.1346; 0.1794 0.6494 0.8233; 0.0665 0.6585 0.5756; 0.1819 0.6526 0.3263; 0.0699 0.6434 0.0772; 0.1159 0.3880 0.8796; 0.1397 0.3896 0.6268; 0.1119 0.3981 0.3800; 0.1396 0.3524 0.1295; 0.1695 0.1484 0.8381; 0.0644 0.1629 0.5647; 0.1762 0.1548 0.3217"}}, "run_times": ["one phase's search with PET-MAD, and its r²SCAN+rVV10 relaxations in our DFT code, 6 runs (95 atoms): 542 to 3,605 s each on 4 vCPUs (AMD EPYC).", "one phase's r²SCAN+rVV10 relaxations in our DFT code as a clamped film, with starts and steps from PET-MAD, 3 runs (95 atoms): 342 to 588 s each on 8 vCPUs (AMD EPYC 9755, Intel Xeon).", "r²SCAN+rVV10 relaxations and responses to fields and strains, for 2 phases, in our DFT code (95 atoms): 5,334 s on 16 vCPUs (AMD EPYC 9755).", "the phases relaxed again in r²SCAN, in our DFT code, with steps from PET-MAD (95 atoms): 205 s on 8 vCPUs (Intel Xeon).", "r²SCAN relaxations and responses to fields and strains, for 2 phases, in our DFT code (95 atoms): 2,964 s on 8 vCPUs (AMD EPYC).", "the phases relaxed again in PBEsol, in our DFT code, with steps from PET-MAD (95 atoms): 236 s on 8 vCPUs (AMD EPYC 9755).", "PBEsol relaxations and responses to fields and strains, for 2 phases, in our DFT code (95 atoms): 2,422 s on 8 vCPUs (AMD EPYC).", "the phases relaxed again in LDA, in our DFT code, with steps from PET-MAD (95 atoms): 408 s on 8 vCPUs (Intel Xeon).", "LDA relaxations and responses to fields and strains, for 2 phases, in our DFT code (95 atoms): 6,189 s on 8 vCPUs (Intel Xeon).", "HSE06 single points in our DFT code, with a search for lower electronic states (95 atoms): 1,403 s on 16 vCPUs (AMD EPYC 9755)."]}